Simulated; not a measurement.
{"formula": "Ag6VF12", "space_group": "R-3", "property": "effective masses", "method": {"name": "r²SCAN without spin–orbit coupling or phonons, as the bare bands' conductivity masses, averaged over each edge's carriers at 300 K", "program": "The DFT code and BoltzTraP2 26.3.1", "known_error": "We have no test on magnets or on bands as narrow as its electrons' and holes', whose masses depend strongly on the functional, and whose real carriers often hop as small polarons."}, "notes": ["A carrier's mass is the harmonic mean over directions.", "The distance to the next band is the least at one k-point, among the states within 0.1 eV of the edge.", "Spin–orbit coupling splits a degenerate valence top, and can make the holes' density-of-states mass lighter.", "The moments are held in their order, which a real crystal may have lost at 300 K. Another order, even of nearly the same energy, can halve or double a heavy mass.", "The remaining notes are on the crystal's structure and ground state.", "r²SCAN can choose the wrong magnetic order, or give one to a crystal that really has none."], "caution": "Some of these results are doubtful; see the notes after them.", "structure": {"cell": {"a": 10.059, "c": 9.726}, "sites": [["Ag", "18f", 0.0363, 0.2471, 0.6485], ["V", "3a", 0, 0, 0], ["F", "18f", 0.0169, 0.2276, 0.3947], ["F", "18f", 0.0501, 0.1683, 0.8949]], "relaxed_in": "r²SCAN", "starting_structure": "a calculated one from the Alexandria database"}, "values": {"electron_mass_mₑ": 14, "electron_masses_by_direction_mₑ": {"in the ab plane": 15, "along c": 12}, "electron_density_of_states_mass_mₑ": 6.6, "effective_density_of_conduction_states_at_300_K_per_cm3": 4.2e+20, "distance_to_the_next_conduction_band_of_its_spin_eV": 0.15, "hole_mass_mₑ": 17, "hole_masses_by_direction_mₑ": {"in the ab plane": 13, "along c": 44}, "hole_density_of_states_mass_mₑ": 19, "effective_density_of_valence_states_at_300_K_per_cm3": 2.1e+21, "distance_to_the_next_valence_band_of_its_spin_eV": 0.0}, "ground_state": {"method": "r²SCAN", "program": "dft", "energy_above_hull_meV_per_atom": 17, "magnetic_order": "antiferromagnetic"}, "notes_on_the_results": {"notes": ["Two bands of one spin meet at the valence top.", "HSE06 leaves no gap, so the real crystal may be a semimetal without these band edges.", "The magnetic cell is twice as large as the crystal's primitive cell. That folds the bands, so the next band can be the same one, brought from another wavevector.", "The remaining notes are on the crystal's structure and ground state.", "Without a U, the gap in r²SCAN of a compound with moments on an open d shell can be several times too narrow."]}, "run_times": {"this_property": ["r²SCAN single point with band energies, 7 runs (38 atoms, 162 k-points, spin-polarised): from 54 s (bands at 35 k-points) to 2.6 min (bands at 160 k-points) on 16 vCPUs (AMD EPYC), summing to 13 min.", "BoltzTraP2, band interpolation and Boltzmann transport (38 atoms, 24 bands, 177 irreducible k-points): 11 s on 4 vCPUs (AMD EPYC).", "Together these used 3.6 vCPU-hours."]}}